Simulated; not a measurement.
{"formula": "Li3Ca2OsO6", "space_group": "C2/m", "property": "relaxed structure and formation energy", "method": {"name": "r²SCAN", "program": "dft", "known_error": "On oxides and halides in our tests, it missed measured formation enthalpies by 0.07 eV per atom and volumes by 1% on average. Its competing phases and elements may have used any of our builds. Put on one zero, their energies agreed within 0.13 meV per atom in nine of ten, but about one magnetic run in fifty ended in another state."}, "notes": ["A learned potential took the relaxation's first steps, and DFT finished it. No distortion of lower symmetry was looked for, except any that an order of spins or orbitals brings, so the crystal may be unstable against one.", "The values with spin–orbit coupling rest on a further run, with no atom moved and the spins started along c. All the others leave it out.", "The hull is built from a list of measured and predicted phases of these elements, in the same method. Most of those were relaxed by a learned potential and then loosely by DFT, which in a few left the potential's cell as it was.", "In our tests the cohesive energies of 22 transition metals missed by 0.4 eV per atom on average, and a compound carries its elements' errors in proportion.", "A label such as Li1 counts that element's sites, in the structure's order.", "The formation energy is relative to bcc Li, fcc Ca, hcp Os and O₂ molecules.", "Our list of phases has no other structure of this formula, so none was compared.", "Its gap is called direct or indirect in the zone of the magnetic cell, which is twice as large as the crystal's primitive cell and folds its bands.", "With spin–orbit coupling a gap in r²SCAN is usually too narrow, so it needn't be nearer the real one than the gap without.", "The magnetic orders were compared without spin–orbit coupling, which is strong on Os, and can change which is lowest.", "r²SCAN can choose the wrong magnetic order, or give one to a crystal that really has none."], "caution": "Some of these results are doubtful; see the notes after them.", "values": {"formation_energy_eV_per_atom": -2.247, "energy_above_hull_meV_per_atom": 30, "cohesive_energy_eV_per_atom": 5.09, "band_gap_eV": 1.68, "gap_is_direct": false, "least_direct_gap_eV": 1.71, "density_g_per_cm3": 4.77, "volume_Å3_per_atom": 11.22, "magnetic_order": "antiferromagnetic", "kind_of_order_is_decided_in_this_method": true, "net_moment_μB_per_formula_unit": 0.0, "formation_energy_with_spin_orbit_eV_per_atom": -2.248, "band_gap_with_spin_orbit_eV": 1.45, "dimensions_of_bonding": 3, "is_polar": false, "nearest_neighbours_Å": {"Li–O": 1.99, "Os–O": 1.99, "Ca–O": 2.31}, "neighbours": {"Li1": "6 O (4 at 2.23 and 2 at 2.33 Å) [LiO₆ octahedron, angles 78 to 102°]", "Li2": "4 O (2 at 1.99 and 2 at 2.05 Å) [LiO₄, with angles of 87, 98, 103 and 171°]", "Ca": "6 O (2 at 2.31, 2 at 2.33 and 2 at 2.35 Å) [CaO₆ octahedron, angles 74 to 100°]", "Os": "6 O (4 at 1.99 and 2 at 2.00 Å) [OsO₆ octahedron]", "O1": "3 Li (2 at 1.99 and 1 at 2.33 Å), 1 Os at 2.00 Å and 2 Ca at 2.33 Å", "O2": "1 Os at 1.99 Å, 2 Li at 2.05 and 2.23 Å and 2 Ca at 2.31 and 2.35 Å"}, "shortest_distances_of_other_pairs_Å": {"Li–Li": 2.49, "Li–Os": 2.88, "Li–Ca": 3.1, "Ca–Ca": 3.18, "Ca–Os": 3.22}, "lowest_mixture_of_other_formulas": [{"formula": "Li3OsO4", "space_group": "P-1", "share_of_atoms": 0.667, "formation_energy_eV_per_atom": -1.806, "structure_is_from": "our own calculations"}, {"formula": "CaO", "space_group": "Fm-3m", "share_of_atoms": 0.333, "formation_energy_eV_per_atom": -3.219, "structure_is_from": "the Materials Project"}], "energy_above_that_mixture_meV_per_atom": 30}, "structure": {"cell": {"a": 5.492, "b": 9.949, "c": 5.188, "beta": 108.16}, "sites": [["Li", "2a", 0, 0, 0], ["Li", "4g", 0, 0.3749, 0], ["Ca", "4h", 0, 0.1698, 0.5], ["Os", "2d", 0, 0.5, 0.5], ["O", "4i", 0.2711, 0, 0.7328], ["O", "8j", 0.212, 0.3587, 0.738]], "relaxed_in": "r²SCAN", "before_relaxation": {"source": "a calculated one from the Alexandria database", "space_group": "C2/m", "cell": {"a": 5.545, "b": 10.04, "c": 5.263, "beta": 107.79}, "sites": [["Li", "2a", 0, 0, 0], ["Li", "4g", 0, 0.3743, 0], ["Ca", "4h", 0, 0.1695, 0.5], ["Os", "2d", 0, 0.5, 0.5], ["O", "4i", 0.2689, 0, 0.7322], ["O", "8j", 0.2114, 0.3582, 0.7368]]}}, "notes_on_the_results": {"notes": ["Through its 6 O, Li1 shares edges with 4 Li, 4 Ca and 2 Os, and corners with 4 Ca and 2 Os. Through its 4 O, Li2 shares edges with 3 Li and 2 Os, and corners with 8 Ca. Through its 6 O, Ca shares edges with 2 Li, 3 Ca and 3 Os, and corners with 10 Li. Through its 6 O, Os shares edges with 6 Li and 6 Ca, and corners with 2 Li.", "Without a U, the gap in r²SCAN of a compound with moments on an open d shell can be several times too narrow."]}, "run_times": {"relaxation_and_ground_state": ["The learned potential PET-MAD, first guess at the structure, which DFT may not use (12 atoms): 10 s on 4 vCPUs (Intel Xeon).", "r²SCAN single point, 8 runs: from 8 s (12 atoms, 80 k-points, light settings) to 21 s (12 atoms, 80 k-points, spin-polarised, light settings) on 4 vCPUs (Intel Xeon), summing to 2.1 min.", "r²SCAN single point, 4 runs (spin-polarised): from 8 s (24 atoms, 48 k-points, light settings) to 20 s (24 atoms, 144 k-points) on 16 vCPUs (Intel Xeon), summing to 54 s.", "r²SCAN relaxation (12 atoms, 80 k-points, spin-polarised, 6 steps): 11 s on 16 vCPUs (Intel Xeon).", "r²SCAN single point with band energies, 3 runs (24 atoms, spin-polarised): from 10 s (24 k-points, bands at 11 k-points) to 51 s (144 k-points, bands at 91 k-points) on 16 vCPUs (Intel Xeon), summing to 89 s.", "r²SCAN+SOC single point with band energies, 2 runs (24 atoms, 24 k-points): 25 s (bands at 11 k-points) and 35 s (with a search for the band edges over many further k-points) on 16 vCPUs (Intel Xeon).", "Together these used 66 vCPU-minutes."]}}